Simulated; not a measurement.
{"formula": "CaY2GaN", "space_group": "P4/mmm", "property": "electric field gradients and quadrupole couplings", "method": {"name": "r²SCAN", "program": "dft", "known_error": "In our tests on 74 crystals, 83 quadrupole couplings of various elements lay typically 10% from the measured ones, and within 25% four times in five, though small ones can be far off."}, "notes": ["The gradients are for atoms at rest. Vzz is the tensor's principal value of largest size. A coupling is the size of eQVzz/h, for the isotope's tabulated quadrupole moment Q (Stone, IAEA, INDC(NDS)-0833, 2021)."], "caution": "Some of these results are doubtful; see the notes after them.", "structure": {"cell": {"a": 4.767, "c": 4.74}, "sites": [["Ca", "1a", 0, 0, 0], ["Y", "2e", 0, 0.5, 0.5], ["Ga", "1c", 0.5, 0.5, 0], ["N", "1b", 0, 0, 0.5]], "relaxed_in": "r²SCAN", "starting_structure": "a calculated one from the Alexandria database"}, "values": {"sites": {"Ca": {"Vzz_1e21_V_per_m2": -6.94, "asymmetry": 0.0, "isotope": "43Ca", "quadrupole_coupling_size_MHz": 6.85, "highest_NQR_line_MHz": 1.47}, "Y": {"Vzz_1e21_V_per_m2": -17.4, "asymmetry": 0.1}, "Ga": {"Vzz_1e21_V_per_m2": 1.52, "asymmetry": 0.0, "Vzz_axis": "along c", "isotope": "69Ga", "quadrupole_coupling_size_MHz": 6.28, "highest_NQR_line_MHz": 3.14}, "N": {"Vzz_1e21_V_per_m2": 0.17, "asymmetry": 0.0, "isotope": "14N", "quadrupole_coupling_size_MHz": 0.082, "highest_NQR_line_MHz": 0.061}}}, "ground_state": {"method": "r²SCAN", "program": "dft", "energy_above_hull_meV_per_atom": 42, "magnetic_order": "none"}, "notes_on_the_results": {"notes": ["By Löwdin's projections, Ga's p orbital along the axis of Vzz holds 0.91 electrons, and the two across it 0.96 each on average. These counts move charge from anions to cations, so they compare only between sites with like neighbours, and to about 0.03 electron. In our tests an imbalance of under 0.2 electron followed the gradient poorly.", "At Ca, Y and N, a coarser mesh of k-points may change the gradient by up to a quarter, or by 0.04 × 10²¹ V/m² where it is small.", "The remaining notes are on the crystal's structure and ground state.", "The ground state's bands, in r²SCAN, touch or overlap only slightly, and that functional can close a real gap."]}, "run_times": {"this_property": ["r²SCAN single point with electric field gradients, 2 runs (5 atoms): 13 s (1,694 k-points) and 24 s (3,456 k-points) on 4 vCPUs (AMD EPYC).", "r²SCAN single point (5 atoms, 864 k-points): 11 s on 4 vCPUs (AMD EPYC).", "Together these used 3.2 vCPU-minutes."]}}